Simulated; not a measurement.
{"material": "amorphous SiO₂/largely crystalline HfO₂ with an oxide layer of 75% Sr and 25% In", "family": "dipole layers between amorphous silica and largely crystalline hafnia", "design": {"dopant": "Sr", "codopant": "In", "share": 25}, "added_cations_1e14_per_cm2": {"In": 1.81, "Sr": 5.44}, "method": "Learned potentials made this structure. NEP89 quenched the two films, and PET-MAD relaxed them, and then, with every mass set to 25 u, melted the middle of the stack at 5000 K, held it at 3200 K for 4.5 ps, cooled it to 1400 K in 9 ps and then to 100 K, and relaxed it. r²SCAN at 500 eV (PAW, Γ point, dipole correction) then relaxed it for up to 12 steps, towards 0.12 eV/Å. Atoms tagged 0 stayed where the potentials put them, and those tagged 2 moved as one body. The undoped stacks' and crystalline oxides' values were calculated beforehand in the DFT code, with the same PAW files. A threshold shift is the vacuum step of a blank, which is the same stack with a layer of HfO₂, less this stack's.", "check_against_measurements": "This method missed its check: for six elements, differences between mean shifts were 0.32 V off, where 0.25 was allowed and predicting no change gives 0.44. That supports a large change's direction, and not its size. The other quantities are unchecked. No measured shift was compared for In. Measured with Sr alone, in other stacks: the most negative of five caps of unknown dose (Kirsch et al., Applied Physics Letters, 2008), whose shifts were 0.25 to 0.6 V in size (Sivasubramani et al., VLSI Symposium 2007).", "limits": "There is no silicon channel, gate metal or fixed charge, and the layer was put at the interface by hand. The potentials have no explicit long-range electrostatics. PET-MAD's energies favour large dipoles more than r²SCAN's do, so it probably exaggerates differences between layers. The slab's free faces can set its gap. The melt's height is fixed by an assumed volume for each oxide, which the added thickness mostly repeats.", "note": "This is one small glass. Its step scatters from glass to glass by 0.6 to 1.2 V, depending on the layer, so only the mean of many is a prediction. A state's shares are as the DFT code divides it among the atoms, and another division would give other shares.", "zero_of_the_shifts": "The blank only adds HfO₂ to HfO₂, which should shift nothing, yet its vacuum step lies 0.26 ± 0.05 V from that of the stack with no layer, for an unknown cause. So the zero of these shifts is unsure by about that much, and those from the blank were mostly more negative than the measured ones.", "threshold_shift_of_all_cells_V": {"mean": -1.067, "standard_error": 0.08, "cells": 127, "mean_from_the_stack_with_no_layer": -0.805}, "r2SCAN": {"vacuum_step_hafnia_less_silica_eV": 0.406, "slab_gap_eV": 3.545, "highest_filled_state_shares": {"O": 0.95, "Si": 0.0, "Hf": 0.05, "Sr": 0.0, "In": 0.0}, "lowest_empty_state_shares": {"O": 0.59, "Si": 0.08, "Hf": 0.05, "Sr": 0.05, "In": 0.23}, "threshold_shift_V": -2.095, "largest_force_left_eV_per_angstrom": 0.102, "dopants": {"In": {"effective_coordination_number": 4.95, "oxygen_bond_angstrom": 2.132, "share_of_its_oxygens_on_Si": 0.5, "share_of_its_oxygens_on_Hf": 0.5}, "Sr": {"effective_coordination_number": 5.46, "oxygen_bond_angstrom": 2.571, "share_of_its_oxygens_on_Si": 0.69, "share_of_its_oxygens_on_Hf": 0.42}}, "Si_O_Si_bridges": 40, "oxygens_on_one_Si": 16, "O_O_bonds": 0}, "structure_from_the_learned_potentials": {"cell_angstrom": [10.5, 10.5, 29.0], "elements": "O O O O O O O O O Si O O Si Si O Si Si Si O O O O O O O Si O O O O O Si O O O O O O O O O O Si Si Si O Si O O O Si O O O Si Si O O Si Si Si O Si O Si Si O O Si O Si Si O Hf O O O O O O O Hf Hf O O O Hf Hf O Hf O O O Hf Hf O Hf O O O Hf O O O O O O Hf O O O O Hf O O Hf O Hf Hf O O O O Hf O Hf O O O O O Hf O Hf Hf O Hf Hf O Hf O Hf O O O O Sr Sr O Sr In Sr In O O O O Sr O O Sr", "tags": "10010001001010111010110111011000110111100011001000000010111011111011000022212112122111212112221111111212121121222111112212211211122222122122212211111111111111111", "positions_angstrom": [[9.198, 1.226, 11.252], [7.977, 2.748, 6.85], [0.426, 9.484, 7.432], [3.754, 8.583, 13.168], [2.584, 2.646, 5.723], [4.185, 0.449, 6.184], [9.515, 9.741, 5.246], [1.543, 5.531, 9.784], [2.039, 4.202, 7.749], [7.746, 1.691, 8.046], [0.233, 6.982, 11.342], [6.371, 1.012, 7.589], [3.321, 1.834, 9.102], [0.568, 9.525, 5.806], [2.364, 5.307, 12.184], [5.05, 4.37, 9.242], [0.952, 5.5, 11.306], [9.56, 9.828, 8.22], [6.987, 10.411, 9.96], [1.297, 8.131, 5.309], [8.598, 6.382, 9.97], [4.364, 0.714, 9.628], [8.597, 4.931, 5.609], [8.909, 6.546, 16.015], [7.631, 2.31, 9.534], [6.594, 1.367, 13.641], [0.085, 3.268, 6.221], [8.076, 6.17, 13.535], [6.158, 7.708, 12.734], [8.351, 9.051, 7.465], [9.152, 0.88, 8.05], [5.559, 10.349, 6.842], [4.423, 3.001, 8.608], [8.367, 4.117, 14.884], [2.138, 6.81, 7.484], [2.423, 2.277, 10.336], [9.692, 8.956, 9.631], [6.593, 1.54, 11.965], [4.575, 5.134, 13.378], [9.245, 4.48, 8.193], [2.243, 1.184, 7.875], [7.773, 6.522, 7.56], [9.144, 5.563, 14.768], [4.772, 8.116, 12.023], [9.147, 3.828, 6.684], [1.614, 5.299, 5.426], [3.997, 5.383, 11.906], [8.038, 7.598, 5.223], [1.598, 0.23, 5.473], [6.657, 4.666, 8.82], [1.607, 3.85, 6.231], [4.051, 5.562, 8.742], [10.165, 6.702, 6.589], [6.602, 9.758, 5.702], [7.681, 1.19, 10.804], [1.216, 6.734, 6.149], [3.408, 6.076, 17.9], [7.848, 8.573, 14.52], [5.433, 10.005, 9.579], [2.69, 1.112, 6.306], [7.712, 7.751, 13.158], [4.244, 6.806, 11.242], [9.418, 7.667, 10.642], [4.954, 9.12, 10.807], [2.924, 7.599, 17.525], [8.066, 5.465, 8.74], [4.721, 4.283, 10.887], [8.557, 8.26, 11.879], [8.619, 6.443, 6.187], [5.19, 9.317, 8.074], [2.451, 5.576, 8.497], [8.099, 9.102, 5.853], [5.546, 3.897, 21.96], [4.077, 7.397, 23.347], [2.781, 2.15, 23.722], [4.434, 3.861, 19.238], [5.223, 9.147, 23.772], [6.785, 3.691, 17.948], [9.411, 2.01, 19.978], [8.076, 3.898, 21.77], [6.857, 2.241, 20.136], [6.663, 5.647, 22.25], [1.412, 2.15, 22.247], [1.75, 2.175, 20.019], [7.968, 8.694, 17.765], [1.296, 7.721, 17.814], [1.414, 9.149, 22.245], [2.515, 4.094, 19.485], [10.474, 2.147, 23.774], [2.667, 0.121, 19.567], [6.936, 5.54, 20.054], [2.782, 9.152, 23.72], [2.78, 5.653, 23.721], [4.076, 0.397, 23.35], [8.164, 3.791, 19.586], [2.45, 3.033, 14.452], [5.451, 2.188, 18.511], [0.138, 5.3, 14.317], [3.645, 8.831, 18.372], [5.375, 0.29, 13.899], [0.417, 7.444, 19.607], [2.826, 7.399, 21.762], [5.612, 9.115, 16.277], [5.221, 5.646, 23.772], [9.409, 8.873, 19.871], [8.031, 5.65, 23.726], [6.849, 0.659, 18.064], [4.138, 9.475, 14.913], [0.296, 3.9, 21.96], [6.776, 9.267, 20.098], [0.297, 7.399, 21.959], [10.475, 9.149, 23.772], [9.327, 7.398, 23.352], [1.808, 0.63, 17.887], [4.331, 2.099, 16.888], [7.241, 7.673, 16.251], [9.445, 3.622, 18.057], [0.233, 2.13, 18.332], [4.075, 3.896, 23.35], [8.077, 0.399, 21.768], [1.869, 3.447, 17.716], [8.033, 2.151, 23.727], [8.078, 7.398, 21.768], [8.4, 0.241, 19.57], [9.366, 6.249, 19.266], [6.664, 2.149, 22.252], [4.591, 0.481, 19.295], [1.536, 9.127, 20.174], [0.32, 1.879, 16.099], [2.826, 0.399, 21.764], [5.548, 0.399, 21.96], [9.329, 0.397, 23.351], [0.298, 0.399, 21.956], [1.412, 5.65, 22.246], [2.43, 2.011, 16.129], [5.223, 2.148, 23.777], [6.664, 9.148, 22.25], [5.684, 9.428, 18.311], [5.55, 7.398, 21.959], [9.326, 3.898, 23.354], [8.032, 9.151, 23.725], [7.818, 7.444, 19.58], [2.824, 3.899, 21.766], [10.474, 5.649, 23.775], [9.556, 0.513, 17.951], [1.462, 5.696, 20.109], [3.854, 2.219, 12.607], [10.178, 2.777, 13.644], [6.105, 7.343, 18.315], [0.094, 2.626, 9.8], [6.359, 4.701, 14.417], [2.434, 5.48, 14.879], [5.453, 5.4, 18.109], [8.059, 1.212, 14.216], [3.089, 7.874, 15.916], [0.043, 4.224, 11.548], [6.024, 5.966, 16.018], [0.373, 9.73, 16.421], [5.852, 2.754, 14.113], [2.632, 0.171, 15.228], [8.179, 2.15, 16.398]]}, "structure_after_r2SCAN": {"cell_angstrom": [10.5, 10.5, 29.0], "elements": "O O O O O O O O O Si O O Si Si O Si Si Si O O O O O O O Si O O O O O Si O O O O O O O O O O Si Si Si O Si O O O Si O O O Si Si O O Si Si Si O Si O Si Si O O Si O Si Si O Hf O O O O O O O Hf Hf O O O Hf Hf O Hf O O O Hf Hf O Hf O O O Hf O O O O O O Hf O O O O Hf O O Hf O Hf Hf O O O O Hf O Hf O O O O O Hf O Hf Hf O Hf Hf O Hf O Hf O O O O Sr Sr O Sr In Sr In O O O O Sr O O Sr", "tags": "10010001001010111010110111011000110111100011001000000010111011111011000022212112122111212112221111111212121121222111112212211211122222122122212211111111111111111", "positions_angstrom": [[9.179, 1.194, 11.21], [7.977, 2.748, 6.85], [0.426, 9.484, 7.432], [3.686, 8.535, 13.067], [2.584, 2.646, 5.723], [4.185, 0.449, 6.184], [9.515, 9.741, 5.246], [1.511, 5.555, 9.757], [2.039, 4.202, 7.749], [7.746, 1.691, 8.046], [0.22, 7.011, 11.331], [6.371, 1.012, 7.589], [3.313, 1.843, 9.1], [0.568, 9.525, 5.806], [2.308, 5.302, 12.148], [5.045, 4.367, 9.244], [0.914, 5.519, 11.277], [9.56, 9.828, 8.22], [6.977, 10.412, 9.928], [1.297, 8.131, 5.309], [8.593, 6.393, 9.959], [4.351, 0.718, 9.603], [8.597, 4.931, 5.609], [8.745, 6.604, 15.957], [7.626, 2.322, 9.518], [6.497, 1.369, 13.526], [0.085, 3.268, 6.221], [8.061, 6.216, 13.449], [6.119, 7.65, 12.614], [8.351, 9.051, 7.465], [9.152, 0.88, 8.05], [5.559, 10.349, 6.842], [4.412, 3.004, 8.595], [8.293, 4.166, 14.804], [2.138, 6.81, 7.484], [2.402, 2.281, 10.323], [9.702, 8.958, 9.616], [6.537, 1.584, 11.866], [4.496, 5.144, 13.349], [9.245, 4.48, 8.193], [2.243, 1.184, 7.875], [7.773, 6.522, 7.56], [9.061, 5.623, 14.726], [4.724, 8.074, 11.946], [9.147, 3.828, 6.684], [1.614, 5.299, 5.426], [3.936, 5.369, 11.875], [8.038, 7.598, 5.223], [1.598, 0.23, 5.473], [6.657, 4.666, 8.82], [1.607, 3.85, 6.231], [4.051, 5.562, 8.742], [10.165, 6.702, 6.589], [6.602, 9.758, 5.702], [7.661, 1.191, 10.774], [1.216, 6.734, 6.149], [3.223, 6.135, 17.628], [7.734, 8.63, 14.419], [5.419, 10.011, 9.568], [2.69, 1.112, 6.306], [7.655, 7.772, 13.08], [4.176, 6.775, 11.167], [9.405, 7.684, 10.629], [4.929, 9.1, 10.757], [2.722, 7.672, 17.352], [8.066, 5.465, 8.74], [4.695, 4.271, 10.874], [8.525, 8.31, 11.828], [8.619, 6.443, 6.187], [5.19, 9.317, 8.074], [2.451, 5.576, 8.497], [8.099, 9.102, 5.853], [5.345, 3.931, 21.766], [3.875, 7.431, 23.153], [2.58, 2.184, 23.528], [4.222, 3.908, 19.046], [5.022, 9.181, 23.579], [6.599, 3.725, 17.757], [9.21, 2.039, 19.789], [7.875, 3.932, 21.576], [6.655, 2.292, 19.947], [6.462, 5.681, 22.056], [1.211, 2.184, 22.053], [1.548, 2.187, 19.829], [7.77, 8.761, 17.617], [1.1, 7.765, 17.638], [1.212, 9.183, 22.051], [2.314, 4.11, 19.332], [10.273, 2.181, 23.58], [2.464, 0.165, 19.388], [6.708, 5.572, 19.848], [2.581, 9.186, 23.526], [2.579, 5.687, 23.527], [3.875, 0.431, 23.156], [7.973, 3.837, 19.396], [2.241, 3.095, 14.336], [5.263, 2.235, 18.336], [0.072, 5.394, 14.31], [3.455, 8.866, 18.226], [5.256, 0.307, 13.731], [0.222, 7.473, 19.438], [2.625, 7.433, 21.568], [5.432, 9.165, 16.118], [5.02, 5.68, 23.578], [9.205, 8.902, 19.704], [7.83, 5.684, 23.532], [6.653, 0.703, 17.888], [3.978, 9.524, 14.764], [0.095, 3.934, 21.766], [6.57, 9.309, 19.916], [0.096, 7.433, 21.766], [10.274, 9.183, 23.579], [9.126, 7.432, 23.158], [1.636, 0.65, 17.676], [4.15, 2.14, 16.702], [7.054, 7.722, 16.129], [9.274, 3.661, 17.881], [0.035, 2.157, 18.166], [3.874, 3.93, 23.156], [7.875, 0.433, 21.574], [1.686, 3.472, 17.549], [7.832, 2.185, 23.533], [7.877, 7.432, 21.574], [8.209, 0.261, 19.392], [9.163, 6.271, 19.12], [6.463, 2.183, 22.058], [4.383, 0.545, 19.115], [1.327, 9.171, 19.974], [0.134, 1.899, 15.928], [2.625, 0.433, 21.57], [5.347, 0.433, 21.766], [9.128, 0.431, 23.157], [0.096, 0.433, 21.762], [1.21, 5.684, 22.052], [2.244, 2.039, 15.999], [5.022, 2.182, 23.583], [6.463, 9.182, 22.056], [5.483, 9.488, 18.155], [5.349, 7.432, 21.765], [9.125, 3.932, 23.16], [7.831, 9.185, 23.531], [7.627, 7.482, 19.413], [2.623, 3.933, 21.572], [10.272, 5.683, 23.581], [9.374, 0.531, 17.772], [1.277, 5.73, 19.905], [3.692, 2.19, 12.653], [10.144, 2.854, 13.626], [5.919, 7.395, 18.137], [0.071, 2.61, 9.817], [6.284, 4.705, 14.358], [2.371, 5.522, 14.908], [5.264, 5.453, 17.966], [7.958, 1.18, 14.098], [2.865, 8.004, 15.753], [-0.018, 4.256, 11.491], [5.867, 6.009, 15.887], [0.143, 9.752, 16.208], [5.777, 2.756, 14.034], [2.501, 0.28, 14.942], [7.997, 2.147, 16.253]]}, "run_times": ["melt and quench of 2 cells with the learned potential PET-MAD, 64 runs (161 atoms): 3,834 to 8,552 s each on 4 vCPUs (AMD EPYC).", "r²SCAN relaxation, 128 runs (161 atoms): 103 to 1,333 s each on 16 vCPUs (AMD EPYC, Intel Xeon).", "HSE06 single point, 4 runs (161 atoms): 414 to 574 s each on 16 vCPUs (AMD EPYC)."]}